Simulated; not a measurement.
{"formula": "Sr2LaGaSe5", "space_group": "Cmc2_1", "property": "band gap", "method": {"name": "HSE06, without phonons or spin–orbit coupling, but for the values that name the coupling", "program": "dft", "known_error": "In our tests on 150 semiconductors to which it gave 1 to 4 eV, HSE06 missed the measured gap by 0.3 eV on average, and was up to about 1 eV too narrow in ionic ones."}, "notes": ["In our tests on 16 gaps under 4 eV, HSE06 with the coupling was 0.2 eV narrower than measured on average, and it can be 1 eV narrower in an ionic crystal."], "values": {"band_gap_eV": 1.95, "gap_type": "direct", "valence_top_at": "Γ", "conduction_bottom_at": "Γ", "least_direct_gap_eV": 1.95, "band_gap_with_spin_orbit_eV": 1.87}, "structure": {"cell": {"a": 4.161, "b": 18.931, "c": 12.775}, "sites": [["Sr", "4a", 0, 0.1142, 0], ["Sr", "4a", 0, 0.1192, 0.3522], ["La", "4a", 0, 0.205, 0.6553], ["Ga", "4a", 0, 0.4447, 0.2569], ["Se", "4a", 0, 0.0381, 0.6506], ["Se", "4a", 0, 0.2962, 0.9948], ["Se", "4a", 0, 0.3224, 0.3229], ["Se", "4a", 0, 0.3576, 0.6741], ["Se", "4a", 0, 0.4963, 0.9186]], "relaxed_in": "r²SCAN+rVV10", "starting_structure": "a calculated one from the Alexandria database"}, "ground_state": {"method": "r²SCAN+rVV10", "program": "dft", "energy_above_hull_meV_per_atom": 48, "band_gap_eV": 1.45, "magnetic_order": "none"}, "notes_on_the_results": {"notes": ["The gap with spin–orbit coupling is HSE06's, less the 0.08 eV that the coupling takes from the gap in r²SCAN on this structure."]}, "run_times": {"this_property": ["HSE06 single point with band energies (18 atoms, 60 k-points, bands at 2 k-points): 62 s on 32 vCPUs (AMD EPYC).", "r²SCAN single point, 2 runs (18 atoms): 16 s (20 k-points) and 45 s (80 k-points) on 4 vCPUs (AMD EPYC).", "r²SCAN single point with band energies (18 atoms, 20 k-points, bands at 48 k-points): 26 s on 16 vCPUs (AMD EPYC).", "r²SCAN single point with band energies, 2 runs (18 atoms, 20 k-points): 27 s (bands at 4 k-points) and 35 s (bands at 8 k-points) on 4 vCPUs (AMD EPYC).", "r²SCAN+SOC single point with band energies (18 atoms, 20 k-points, with a search for the band edges over many further k-points): 2.8 min on 16 vCPUs (AMD EPYC).", "Together these used 93 vCPU-minutes.", "Of these, the runs added for a study of the band edges with spin–orbit coupling (methods run: r²SCAN, r²SCAN+SOC) used 60 vCPU-minutes.", "A calculation may also rest on runs that weren't added for it."]}}